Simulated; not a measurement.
{"series": "recombinative desorption, as the cover of the other sites changes (reaction: Cl* + H* → HCl(g); crystal: Ge; face: (001)-2×1; strain: strained by +1.5% in its plane; at the two atoms of one dimer (Ge–Cl and Ge–H))", "what_changes": "the cover of the other sites", "about": "These values are gathered from the members' own records, and the series may have further members that aren't given here. A pair of members is compared in the methods that have both. The methods disagree on it if two put it in opposite orders, each by more than any stated margin, and it's otherwise too close to tell if one is within that margin. Signs are counted likewise. A percentage is null where the mean size is within the margin. Agreement between methods doesn't show that they're right.", "quantities": [{"quantity": "the largest rise on the whole way from the reactants to the products, any desorption included, in eV", "methods_and_checks": [{"for": ["H"], "about": "Plane-wave PAW DFT on slabs in the DFT code, with no zero-point terms. A learned potential proposed the structures, r²SCAN+rVV10 converged them, and any other method is a single point on those. This sort of step missed our check against measurements. Against 6 measured barriers to the desorption of H₂ from Si, Ge and diamond, and of HCl and HBr from Ge, with zero-point terms added and the lowest of our mechanisms for each, r²SCAN+rVV10 was off by 0.33 eV on average (15% of their mean size), and too high in 4. On the same structures the error was 0.34 eV (15%) in HSE06-D3(BJ), 0.43 eV (19%) in rev-vdW-DF2, 0.49 eV (21%) in RPBE. Of 8 differences over 0.3 eV between those cases, r²SCAN+rVV10 had the right sign in 8, and was off by 0.63 eV (39%) on average. Most of the references rest on desorption peaks with an assumed prefactor, and are uncertain by about 15%. The largest misses, on diamond, are each for one mechanism. RPBE has no dispersion term, so can put a state that dispersion binds, as it does a large adsorbed molecule, far too high. The methods' agreement is therefore also counted without it. A value “on a cluster” is a hybrid's on the slab, corrected to the named method on a cluster that is cut from it, and so isn't independent of that hybrid's."}, {"for": ["none"], "about": "Plane-wave PAW DFT on slabs in the DFT code, with no zero-point terms. A learned potential proposed the structures, r²SCAN+rVV10 converged them, and any other method is a single point on those. This sort of step missed our check against measurements. Against 6 measured barriers to the desorption of H₂ from Si, Ge and diamond, and of HCl and HBr from Ge, with zero-point terms added and the lowest of our mechanisms for each, r²SCAN+rVV10 was off by 0.33 eV on average (15% of their mean size), and too high in 4. On the same structures the error was 0.34 eV (15%) in HSE06-D3(BJ), 0.43 eV (19%) in rev-vdW-DF2, 0.49 eV (21%) in RPBE. Of 8 differences over 0.3 eV between those cases, r²SCAN+rVV10 had the right sign in 8, and was off by 0.63 eV (39%) on average. Most of the references rest on desorption peaks with an assumed prefactor, and are uncertain by about 15%. The largest misses, on diamond, are each for one mechanism. RPBE has no dispersion term, so can put a state that dispersion binds, as it does a large adsorbed molecule, far too high. The methods' agreement is therefore also counted without it."}], "members": [{"member": "H", "note": "No saddle was found.", "r²SCAN+rVV10": 2.12, "HSE06-D3(BJ)": 2.08, "rev-vdW-DF2": 1.72, "RPBE": 1.46, "ωB97M-V on a cluster": 2.16}, {"member": "none", "r²SCAN+rVV10": 1.97, "HSE06-D3(BJ)": 1.91, "rev-vdW-DF2": 1.6, "RPBE": 1.38}], "agreement": {"margin": 0.03, "all methods but RPBE and ωB97M-V on a cluster": {"on_each_member's_sign": {"agree": 2, "disagree": 0}, "on_each_pair's_order": {"agree": 1, "disagree": 0}}, "all methods": {"on_each_member's_sign": {"agree": 2, "disagree": 0}, "on_each_pair's_order": {"agree": 1, "disagree": 0}}, "HSE06-D3(BJ) against r²SCAN+rVV10": {"on_each_member's_sign": {"agree": 2, "disagree": 0}, "on_each_pair's_order": {"agree": 1, "disagree": 0}, "mean_difference": -0.05, "mean_absolute_difference_as_percent_of_the_mean_size": 2.4, "mean_absolute_difference_in_changes_between_members_as_percent_of_their_mean_size": 13.3}, "rev-vdW-DF2 against r²SCAN+rVV10": {"on_each_member's_sign": {"agree": 2, "disagree": 0}, "on_each_pair's_order": {"agree": 1, "disagree": 0}, "mean_difference": -0.385, "mean_absolute_difference_as_percent_of_the_mean_size": 18.8, "mean_absolute_difference_in_changes_between_members_as_percent_of_their_mean_size": 20.0}, "RPBE against r²SCAN+rVV10": {"on_each_member's_sign": {"agree": 2, "disagree": 0}, "on_each_pair's_order": {"agree": 1, "disagree": 0}, "mean_difference": -0.625, "mean_absolute_difference_as_percent_of_the_mean_size": 30.6, "mean_absolute_difference_in_changes_between_members_as_percent_of_their_mean_size": 46.7}}}, {"quantity": "the reaction energy, in eV", "methods_and_checks": [{"for": ["H"], "about": "Plane-wave PAW DFT on slabs in the DFT code, with no zero-point terms. A learned potential proposed the structures, r²SCAN+rVV10 converged them, and any other method is a single point on those. This sort of step missed our check against measurements. Against 6 measured barriers to the desorption of H₂ from Si, Ge and diamond, and of HCl and HBr from Ge, with zero-point terms added and the lowest of our mechanisms for each, r²SCAN+rVV10 was off by 0.33 eV on average (15% of their mean size), and too high in 4. On the same structures the error was 0.34 eV (15%) in HSE06-D3(BJ), 0.43 eV (19%) in rev-vdW-DF2, 0.49 eV (21%) in RPBE. Of 8 differences over 0.3 eV between those cases, r²SCAN+rVV10 had the right sign in 8, and was off by 0.63 eV (39%) on average. Most of the references rest on desorption peaks with an assumed prefactor, and are uncertain by about 15%. The largest misses, on diamond, are each for one mechanism. RPBE has no dispersion term, so can put a state that dispersion binds, as it does a large adsorbed molecule, far too high. The methods' agreement is therefore also counted without it. A value “on a cluster” is a hybrid's on the slab, corrected to the named method on a cluster that is cut from it, and so isn't independent of that hybrid's."}, {"for": ["none"], "about": "Plane-wave PAW DFT on slabs in the DFT code, with no zero-point terms. A learned potential proposed the structures, r²SCAN+rVV10 converged them, and any other method is a single point on those. This sort of step missed our check against measurements. Against 6 measured barriers to the desorption of H₂ from Si, Ge and diamond, and of HCl and HBr from Ge, with zero-point terms added and the lowest of our mechanisms for each, r²SCAN+rVV10 was off by 0.33 eV on average (15% of their mean size), and too high in 4. On the same structures the error was 0.34 eV (15%) in HSE06-D3(BJ), 0.43 eV (19%) in rev-vdW-DF2, 0.49 eV (21%) in RPBE. Of 8 differences over 0.3 eV between those cases, r²SCAN+rVV10 had the right sign in 8, and was off by 0.63 eV (39%) on average. Most of the references rest on desorption peaks with an assumed prefactor, and are uncertain by about 15%. The largest misses, on diamond, are each for one mechanism. RPBE has no dispersion term, so can put a state that dispersion binds, as it does a large adsorbed molecule, far too high. The methods' agreement is therefore also counted without it."}], "members": [{"member": "H", "r²SCAN+rVV10": 2.12, "HSE06-D3(BJ)": 2.08, "rev-vdW-DF2": 1.72, "RPBE": 1.46, "ωB97M-V on a cluster": 2.16}, {"member": "none", "r²SCAN+rVV10": 1.97, "HSE06-D3(BJ)": 1.91, "rev-vdW-DF2": 1.6, "RPBE": 1.29}], "agreement": {"margin": 0.03, "all methods but RPBE and ωB97M-V on a cluster": {"on_each_member's_sign": {"agree": 2, "disagree": 0}, "on_each_pair's_order": {"agree": 1, "disagree": 0}}, "all methods": {"on_each_member's_sign": {"agree": 2, "disagree": 0}, "on_each_pair's_order": {"agree": 1, "disagree": 0}}, "HSE06-D3(BJ) against r²SCAN+rVV10": {"on_each_member's_sign": {"agree": 2, "disagree": 0}, "on_each_pair's_order": {"agree": 1, "disagree": 0}, "mean_difference": -0.05, "mean_absolute_difference_as_percent_of_the_mean_size": 2.4, "mean_absolute_difference_in_changes_between_members_as_percent_of_their_mean_size": 13.3}, "rev-vdW-DF2 against r²SCAN+rVV10": {"on_each_member's_sign": {"agree": 2, "disagree": 0}, "on_each_pair's_order": {"agree": 1, "disagree": 0}, "mean_difference": -0.385, "mean_absolute_difference_as_percent_of_the_mean_size": 18.8, "mean_absolute_difference_in_changes_between_members_as_percent_of_their_mean_size": 20.0}, "RPBE against r²SCAN+rVV10": {"on_each_member's_sign": {"agree": 2, "disagree": 0}, "on_each_pair's_order": {"agree": 1, "disagree": 0}, "mean_difference": -0.67, "mean_absolute_difference_as_percent_of_the_mean_size": 32.8, "mean_absolute_difference_in_changes_between_members_as_percent_of_their_mean_size": 13.3}}}]}